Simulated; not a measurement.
{"formula": "Au6GaSn2", "space_group": "C2/m", "property": "optical response and colour of a metal", "method": {"name": "r²SCAN", "program": "dft", "known_error": "In our tests on 21 metals, its reflectance near 633 nm missed the measured one by 4 percentage points in the median, but by 19 to 28 in copper, TiN and AuAl₂, and in an earlier test by 38 in VN."}, "notes": ["The spectrum is that of independent particles, without local fields or spin–orbit coupling. The free electrons' damping isn't calculated, but taken as 0.1 eV. The transitions between bands are smeared by 0.1 eV, and their lifetimes, which would smooth peaks and dips, are left out.", "A reflectance is a flat surface's at normal incidence, and the colour is that of its mirror reflection in daylight. They and ε are means over polarisations. The film is free-standing and has that mean ε, and the sunlight is AM1.5G. The sphere is far smaller than the wavelength, and a value for a range is a mean over photon energy.", "r²SCAN puts the filled d bands of Au too high, so any transitions from them begin too low, in a true metal by some tenths of an eV.", "The lowest plasmon is taken as the first energy at which ε₁ rises through zero with an ε₂ under 2, or under 5 if that zero is sharp. The strongest peak of energy loss can lie far higher. Over 8 eV ε₁ often grazes zero, so the plasmon can be many eV wide, and another zero could have counted. Its energy hasn't been tested against measurement."], "structure": {"cell": {"a": 12.542, "b": 4.26, "c": 8.309, "beta": 120.04}, "sites": [["Au", "4i", 0.1157, 0, 0.807], ["Au", "4i", 0.2701, 0, 0.2937], ["Au", "4i", 0.3712, 0, 0.9546], ["Ga", "2a", 0, 0, 0], ["Sn", "4i", 0.1274, 0, 0.4665]], "relaxed_in": "r²SCAN", "starting_structure": "a calculated one from the Alexandria database"}, "values": {"unscreened_plasma_energy_of_free_electrons_eV": 5.7, "least_unscreened_plasma_energy_over_polarisations_eV": 4.93, "polarisation_of_plasmon_and_onset": "in the direction in which the crystal conducts best", "lowest_plasmon_eV": 11.21, "interband_onset_eV": null, "reflectance_percent": {"450 nm": 66, "550 nm": 68, "633 nm": 70, "650 nm": 70}, "permittivity_at_633_nm": {"ε1": -15, "ε2": 21}, "interband_ε2": {"0.5 eV": 80, "0.75 eV": 60, "1 eV": 44, "1.25 eV": 38, "1.5 eV": 31, "2 eV": 20, "3 eV": 9.6, "5 eV": 4.7}, "plasmonic_quality_−ε1/ε2_at_633_nm": 0.7, "colour_CIELAB": {"L*": 86, "a*": 0, "b*": 2, "C*": 2}, "sunlight_absorbed_by_an_opaque_piece_percent": 28, "daylight_through_a_10_nm_film_percent": 21, "width_of_hyperbolic_range_eV": 0.0, "absorption_of_a_small_sphere_in_water_um2_per_um3": {"400 to 700 nm": 15, "700 to 1350 nm": 3.6}, "mean_interband_ε2_from_800_to_2500_nm": 48}, "ground_state": {"method": "r²SCAN", "program": "dft", "energy_above_hull_meV_per_atom": 32, "magnetic_order": "none"}, "notes_on_the_results": {"notes": ["The free electrons' plasma energy is 5.70 eV (6.1 at 9° from a, 6.1 along b and 4.9 nearly perpendicular to the ab plane). The plasmon is given for light polarised in the direction in which the crystal conducts best. With the transitions between bands, the lowest plasmon lies at 11.21 eV, where that polarisation's ε₁ rises through zero and ε₂, with the free electrons' part, is 1.6.", "For light polarised in the direction in which the crystal conducts best, the ε₂ of the transitions between bands is already over 1 at 0.3 eV, the lowest energy that is looked at, so no onset is given. A clear window, in which it stays under 1 just above the plasmon, is looked for only where the plasmon lies under 5 eV.", "At 633 nm, by axis, ε is −21 + 19i at 25° from a, −13 + 24i at 55° from c and −10 + 20i along b. Depending on the polarisation, the reflectance runs from 65 to 77%, a contrast of 12 points.", "The absorption of a small sphere of it in water has no strong, clear peak between 0.5 and 5 eV, but rises to 105 μm² per μm³ by 5 eV. The sphere's plasmon needs ε₁ near −3.5 and a small ε₂."]}, "run_times": {"this_property": ["r²SCAN single point with independent-particle optics (9 atoms, 300 k-points, 135 bands, k·p interpolation between the k-points): 2.4 min on 4 vCPUs (AMD EPYC)."]}}